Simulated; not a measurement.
{"formula": "TlBr", "space_group": "Pm-3m", "property": "relaxed structure and ground state", "method": {"name": "MS2", "program": "VASP 6.6.1", "in_general": "The crystal is relaxed with density functional theory in VASP, a plane-wave PAW code, using MS2, a meta-GGA functional, with spin. DFT starts from a learned potential's guess (PET-MAD or PET-OMat) where that lies near the starting structure, and from the starting structure too where the guess goes far. A few collinear magnetic orders are tried wherever a moment survives, and the relaxation keeps the starting symmetry unless such an order lowers it. All this is at 0 K, for perfectly ordered crystals, without zero-point energy, spin–orbit coupling, a Hubbard U or long-range dispersion forces. VASP gives the energies, forces and stresses, and our own optimiser moves the atoms and the cell, with the stress corrected for the finite cutoff. In our tests, runs on one structure settled in states up to 0.17 eV per atom apart, and volumes were up to 8% too small.", "caveats": ["Spin–orbit coupling, which is left out, may narrow this gap. In our tests on 202 insulators with thallium, pooled over methods from PBE and r²SCAN to hybrids and G₀W₀, it took 0.15 eV off the gap in the median, and up to 1.0."]}, "structure": {"cell": {"a": 3.962}, "sites": [["Tl", "1a", 0, 0, 0], ["Br", "1b", 0.5, 0.5, 0.5]], "relaxed_in": "MS2", "starting_structure": "a measured one from the Crystallography Open Database", "before_relaxation": {"space_group": "Pm-3m", "cell": {"a": 3.98}, "sites": [["Tl", "1a", 0, 0, 0], ["Br", "1b", 0.5, 0.5, 0.5]]}}, "values": {"volume_Å3_per_atom": 31.1, "density_g_per_cm3": 7.59, "formation_energy_eV_per_atom": -0.784, "band_gap_eV": 2.04, "least_direct_gap_eV": 2.04, "magnetic_order": "none"}, "measured": ["Measured at an unlisted temperature: a = 3.980 Å (Wyckoff, Crystal Structures, volume 1, 1963; COD 9008825). The relaxed volume is 1.4% smaller."], "notes_on_the_results": {"notes": ["Relaxed TlBr: space group Pm-3m, 2 atoms in the primitive cell, 31.10 Å³ per atom, 7.59 g/cm³", "Neighbours: Tl has 8 Br at 3.43 Å [TlBr₈ cube]. Br has 8 Tl at 3.43 Å. The shortest Tl–Tl distance is 3.96 Å.", "Formation energy: −0.784 eV per atom, from hcp Tl (space group P6_3/mmc) and solid Br₂ (space group Cmce).", "Magnetism: no moments survive from a start with parallel spins.", "Band gap (MS2): 2.04 eV, direct, at X. Spin–orbit coupling, which is left out, may narrow this gap. In our tests on 202 insulators with thallium, pooled over methods from PBE and r²SCAN to hybrids and G₀W₀, it took 0.15 eV off the gap in the median, and up to 1.0."]}, "run_times": {"this_calculation": ["VASP, MS2 single point (2 atoms, 5×5×5 k-mesh, spin-polarised, light settings): 19 s on 4 vCPUs (Intel Xeon).", "The learned potential PET-OMat, finite-difference Hessian to precondition DFT's relaxation, 2 runs (2 atoms): 7 to 9 s each on 4 vCPUs (AMD EPYC).", "VASP, MS2 relaxation, 2 runs (2 atoms, 3 steps): 41 s (5×5×5 k-mesh) and 50 s (500 k-points) on 4 vCPUs (Intel Xeon).", "VASP, MS2 single point with band energies (2 atoms, 128 k-points, bands at 51 k-points): 39 s on 4 vCPUs (Intel Xeon).", "Together these used 11 vCPU-minutes."]}}